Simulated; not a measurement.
{"formula": "Cu2ZnSnSe4", "space_group": "I-42m", "property": "the electronic and static permittivities, Born charges and optical vibrations at Γ", "method": {"name": "the dielectric response, starting from the crystal as relaxed in PBE0", "program": "our DFT code", "as_run": ["Our DFT code calculated the response to a field and the vibrations at Γ by perturbation theory in PBE0, for the relaxed crystal. The force constants come from a coarser k-mesh than usual, on which soft polar vibrations come out too soft."], "in_general": "Perturbation theory gives the electronic permittivity and, except in most magnets, the Born charges. Where it can't take the ground state's functional, another stands in. Harmonic vibrations give the ions' part. Against measurements, r²SCAN's electronic permittivity was typically 5% off (HSE06's 2%), at worst 31% high or 66% low, and the top frequency 3%. Across 120 crystals, r²SCAN's static permittivity was typically 4% off below 20, and 21% above. Our DFT code gives the electrons' response and force constants. A repeat uses VASP. Our own scripts take slopes where runs give only forces or Berry phases, impose symmetry and sum rules, find the modes, and apply Gonze and Lee's formulas."}, "caution": "Some of these results are doubtful; see the notes after them.", "values": {"electronic_permittivity": null, "static_permittivity": null, "refractive_index": null, "birefringence": null, "lowest_optical_vibration_at_Γ_in_cm⁻¹": null, "highest_vibration_at_Γ_without_the_longitudinal_shift_in_cm⁻¹": null, "highest_vibration_at_Γ_with_the_longitudinal_shift_in_cm⁻¹": null}, "structure": {"cell": {"a": 5.703, "c": 11.504}, "sites": [["Cu", "4d", 0, 0.5, 0.25], ["Zn", "2a", 0, 0, 0], ["Sn", "2b", 0, 0, 0.5], ["Se", "8i", 0.2441, 0.2441, 0.1316]], "relaxed_in": "PBE0", "starting_structure": "a calculated one from the Materials Project"}, "notes_on_the_results": {"notes": ["Our DFT code calculated the response to a field and the vibrations at Γ by perturbation theory in PBE0, for the relaxed crystal. The force constants come from a coarser k-mesh than usual, on which soft polar vibrations come out too soft.", "This tool's values are printed only as calculated, and are too unsure to count as results. The response to a field didn't converge with the k-points of our usual mesh, nor with those of a finer one. It has a soft vibration that may be polar, which may need a finer k-mesh than is used for a cell of this size.", "Electronic permittivity ε∞, with the ions held: 7.66 in the plane of a and b and 8.19 along c, with a mean of 7.84. Well below the gap and above the vibrations, the mean gives a refractive index of 2.800, and the birefringence is 0.093, with the higher index for a field along c.", "Born charges in e, as means over directions: Cu +1.00, Zn +2.21 (principal values +1.76, +2.43 and +2.43), Sn +2.93, Se −1.79 (principal values −2.43, −1.65 and −1.28).", "Static permittivity, with the ions free and the cell held: 10.6 in the plane of a and b and 9.97 along c, with a mean of 10.4. Of the 2.55 that the ions add to the mean, 0.88 comes from the vibration at 176 cm⁻¹ (kinetic energy 53% Se and 42% Cu), 0.48 from that at 192 cm⁻¹ (61% Se and 32% Zn) and 0.42 from that at 228 cm⁻¹ (59% Se and 41% Sn). The lowest vibration that adds 0.1 or more is at 59 cm⁻¹ (36% Cu, 35% Se, 15% Zn and 13% Sn), and adds 0.13. The polar vibrations' mean frequency, weighted by what each adds and taken over inverse squares, is 155 cm⁻¹.", "Optical vibrations at Γ, without the longitudinal shift, in cm⁻¹: 59* (×2), 66, 81*, 87* (×2), 140*, 148* (×2), 166, 176* (×2), 179, 192* (×2), 195, 199, 217*, 228* (×2), 240*. Those marked * are infrared-active. The lowest one's kinetic energy is 36% Cu, 35% Se, 15% Zn and 13% Sn, and the highest one's 54% Se and 44% Sn. With the field that a long polar wave brings, the highest frequency in any direction is 252 cm⁻¹, and that vibration's kinetic energy is 47% Se, 43% Sn and 10% Zn."], "on_the_method": {"caveats": ["This tool's values are printed only as calculated, and are too unsure to count as results. The response to a field didn't converge with the k-points of our usual mesh, nor with those of a finer one. It has a soft vibration that may be polar, which may need a finer k-mesh than is used for a cell of this size.", "This is the stannite ordering. Neutron studies find the kesterite ordering, with Cu and Zn partly mixed."]}}, "run_times": {"this_calculation": ["Our DFT code, PBE0 DFPT Γ-point phonons with their ground state (8 atoms, 32 k-points): 9.1 min on 16 vCPUs (Intel Xeon).", "Our DFT code, PBE0 single point (8 atoms, 75 k-points): 38 s on 16 vCPUs (AMD EPYC).", "Our DFT code, PBE0 DFPT permittivity and Born charges with their ground state, 2 runs (8 atoms): 9.9 min (75 k-points) and 6.8 h (6×6×6 k-mesh) on 32 vCPUs.", "Together these used 226 vCPU-hours."]}}